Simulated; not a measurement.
{"material": "amorphous Ga₃₀As₆Te₆₄", "nominal_atomic_percent": {"As": 6.0, "Ga": 30.0, "Te": 64.0}, "how_its_cells_were_made": "A learned potential (a NEP) cooled 6 melts of about 100 atoms (starting temperature 1200 K) at 0.7 K/ps, under 0.3 GPa, and another, PET-MAD, annealed them. VASP, in r²SCAN+rVV10 without spin, then relaxed each glass's atoms and volume at 0 K. The melts were cooled under a load, which was chosen to bring six trial glasses near their measured densities. So fast a quench leaves more disorder than a real glass has, and the composition may really crystallise or unmix.", "cell": "Number 5 of 6. One cell's values scatter about the glass's.", "atoms_in_the_cell": {"As": 6, "Ga": 30, "Te": 64}, "structure": {"method": "A learned potential's quench, last relaxed in r²SCAN+rVV10 by our DFT code.", "cubic_cell_side_angstrom": 14.9, "positions_angstrom": {"As": [[13.55, 10.71, 13.11], [4.32, 11.65, 13.07], [10.14, 10.98, 6.04], [12.09, 3.34, 8.49], [5.65, 5.53, 13.35], [12.98, 11.98, 11.04]], "Ga": [[7.75, 4.64, 4.03], [14.24, 7.13, 13.21], [10.44, 6.74, 1.93], [11.29, 3.26, 4.6], [13.56, 0.85, 5.77], [1.66, 8.61, 6.91], [13.37, 7.58, 4.04], [1.13, 1.36, 8.39], [3.8, 14.45, 0.64], [5.52, 3.18, 1.23], [1.82, 9.12, 10.78], [4.07, 2.84, 8.3], [8.31, 8.74, 13.41], [4.1, 14.75, 5.89], [11.8, 14.57, 2.58], [11.26, 8.62, 10.82], [9.75, 6.7, 5.84], [7.46, 2.7, 11.92], [10.8, 5.09, 12.64], [2.77, 8.27, 3.76], [10.89, 0.7, 11.43], [0.8, 13.43, 3.09], [5.44, 6.46, 6.68], [2.34, 5.94, 14.72], [10.07, 12.6, 14.19], [6.84, 12.93, 6.63], [7.69, 13.93, 2.85], [14.29, 2.79, 12.07], [4.6, 11.56, 3.26], [8.37, 6.85, 9.97]], "Te": [[5.5, 4.37, 5.21], [9.13, 6.36, 14.38], [4.23, 8.74, 6.0], [5.32, 11.18, 10.78], [6.64, 2.63, 8.07], [2.71, 12.68, 4.82], [12.66, 12.54, 14.69], [7.75, 7.61, 7.49], [4.47, 8.4, 10.98], [11.67, 4.39, 2.26], [1.52, 13.18, 0.66], [5.87, 12.79, 1.34], [14.43, 5.33, 3.06], [3.87, 1.51, 2.31], [5.67, 8.31, 13.58], [13.17, 4.74, 13.68], [13.16, 0.55, 12.63], [6.58, 10.72, 4.98], [0.37, 7.0, 10.82], [13.1, 12.24, 3.17], [1.71, 10.82, 12.82], [10.88, 1.05, 8.83], [11.97, 8.63, 13.35], [8.67, 9.33, 10.89], [6.94, 0.86, 10.17], [8.92, 10.48, 0.27], [2.62, 2.1, 6.17], [4.54, 5.78, 1.45], [9.81, 2.67, 12.99], [1.09, 3.76, 0.48], [9.08, 12.5, 7.88], [4.28, 14.22, 12.93], [1.66, 10.51, 8.63], [14.61, 14.27, 7.62], [4.78, 13.52, 8.07], [11.04, 0.59, 4.93], [8.02, 3.16, 1.98], [9.37, 4.09, 6.11], [13.44, 3.5, 6.15], [3.92, 9.52, 1.86], [8.94, 11.63, 3.7], [10.88, 6.04, 10.14], [14.56, 3.44, 9.49], [3.66, 5.6, 8.55], [0.48, 9.32, 4.6], [1.42, 6.0, 6.92], [2.54, 5.66, 3.66], [6.61, 5.06, 10.8], [9.35, 13.48, 11.86], [5.44, 2.56, 13.58], [11.97, 8.78, 2.21], [0.92, 8.11, 0.12], [12.52, 12.13, 5.94], [8.4, 7.21, 3.58], [12.71, 10.04, 9.25], [9.6, 14.65, 1.11], [13.54, 1.17, 1.35], [3.02, 1.34, 10.13], [1.78, 2.48, 13.03], [0.62, 12.85, 11.16], [12.16, 7.39, 6.41], [6.74, 0.2, 5.03], [3.26, 5.69, 12.23], [0.25, 1.09, 3.61]]}}, "density": {"method": "The volume that VASP's r²SCAN+rVV10 gave after the learned potential's quench.", "known_error": "It was about 4% under the measured density in 32 chalcogenide glasses and films.", "g_per_cm3": 5.37}, "thermal_conductivity": {"method": "Calculated by the harmonic theory of Allen and Feldman, in r²SCAN+rVV10 without spin, by our plane-wave PAW DFT code. That relaxed the cell's atoms again at its volume, to 0.003 eV/Å, and found its force constants by perturbation theory, at 420 eV and Γ. They were interpolated to 4×4×4 wavevectors. The long-ranged forces of the Born charges are left out in this cell, where the filled and empty levels at that k-point, which may be a defect's, lie within 0.5 eV, and the levels there are smeared by 0.05 eV. A mode's diffusivity sums its couplings to the others by the heat flux, and we gave that sum's delta function a Gaussian's standard deviation of 0.33 meV, which is four spacings of the lower half of the modes. The modes have Bose–Einstein statistics, and the structure is frozen at every temperature. Anharmonicity, the long free paths of sound waves, any electrons' heat and a film's interfaces are left out.", "known_error": "It usually reads low, and it failed its check on changes. For about 35 chalcogenide glasses and films at room temperature, it gave a median of about 0.75 of the measured value, and 0.6 to 1.15 for eight in ten. Most bulk selenides read about 0.7, as did Ge₂Sb₂Te₅, the best-measured film, while one laboratory's films and two Te-rich glasses mostly read high. It followed the changes among bulk Ge–Ga–Se glasses, but among like tellurides it did worse than assuming none. Other temperatures are unchecked, and many such glasses soften or crystallise below 600 K.", "at_300_k_w_per_m_k": 0.144, "along_x_y_and_z_at_300_k_w_per_m_k": [0.175, 0.125, 0.131], "by_temperature_w_per_m_k": {"100 K": 0.134, "150 K": 0.14, "200 K": 0.142, "250 K": 0.143, "300 K": 0.144, "400 K": 0.144, "500 K": 0.145, "600 K": 0.145}}, "run_times": ["r²SCAN+rVV10 relaxation, perturbation theory and Allen–Feldman sums in our DFT code (100 atoms): 2,731 s on 16 vCPUs (AMD EPYC)."]}